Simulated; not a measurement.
{"formula": "ZnF2", "space_group": "P4_2/mnm", "property": "the optical frequencies, with the atoms that move in each", "method": {"name": "lattice dynamics at Γ, starting from the crystal as relaxed in optB86b-vdW", "program": "VASP 6.6.1", "run_in": "optB86b-vdW", "as_run": ["VASP calculated the vibrations at Γ from displacements in optB86b-vdW, for the relaxed crystal."], "in_general": "The harmonic frequencies at the zone centre of the primitive cell are calculated in the ground state's own method and magnetic order, for a metal or an insulator. They leave out the longitudinal shift, anharmonicity and the rest of the zone, so they can't show that a crystal is stable. Against 15 or more crystals' measurements, r²SCAN's and HSE06's highest frequency was typically 2 or 3% off, more if soft. Our DFT code gives the force constants, or VASP the forces on displaced atoms, from which our own scripts take them. The scripts impose the crystal's symmetry and the acoustic sum rule, and find the modes."}, "notes": ["VASP calculated the vibrations at Γ from displacements in optB86b-vdW, for the relaxed crystal."], "values": {"lowest_optical_vibration_at_Γ_in_cm⁻¹": 47, "highest_vibration_at_Γ_without_the_longitudinal_shift_in_cm⁻¹": 502}, "structure": {"cell": {"a": 4.739, "c": 3.157}, "sites": [["Zn", "2a", 0, 0, 0], ["F", "4f", 0.3035, 0.3035, 0]], "relaxed_in": "optB86b-vdW", "starting_structure": "a measured one from the Crystallography Open Database"}, "notes_on_the_results": {"notes": ["Optical vibrations at Γ in cm⁻¹, each with the element that has the largest share of its kinetic energy: 47 (100% F), 113 (84% Zn), 156 (×2, 74% F), 238 (×2, 100% F), 238 (×2, 98% Zn), 239 (100% F), 287 (63% F), 329 (100% F), 350 (84% F), 374 (×2, 88% F), 502 (100% F). In a polar crystal these are the transverse frequencies.", "Each element's frequency in cm⁻¹, if one of its atoms moved in every primitive cell, all in step, with the other atoms held, as a root mean square over sites and directions: Zn 191 and F 285. That leaves out the forces between an atom and its own copies, the nearest 3.2 Å away, so an atom that moved alone could be far faster. The root mean square of all the frequencies at Γ, with the three acoustic ones as zero, is 257 cm⁻¹."]}, "run_times": {"this_calculation": ["VASP, optB86b-vdW forces in one displaced cell for Γ phonons, 5 runs (6 atoms, 175 k-points): 27 to 58 s each on 16 vCPUs (AMD EPYC), summing to 3.3 min."]}}